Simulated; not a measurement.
{"material": "anatase TiO₂ with 2 La for Ti and 1 O vacancy in 12 formula units, in the lowest arrangement found, stress-free", "wanted": "its permittivity, soft modes and gap, as a capacitor's dielectric", "series": ["anatase TiO₂ with 2 M for Ti and 1 O vacancy in 12 formula units, in the lowest arrangement found, stress-free: M changes", "anatase TiO₂ with n times 2 La for Ti and 1 O vacancy, in the lowest arrangement found, stress-free: the share changes"], "method": "Plane-wave PAW DFT in VASP 6.6.1 (a patched build, r10 and r13), at 0 K and without spin, in a neutral periodic cell, Ti₁₀La₂O₂₃. It has a cutoff of 600 eV, mostly the GW potentials, a correction for Pulay stress, and 16 k-points, moved a quarter of a step off Γ. The learned potential PET-MAD relaxed all 76 distinct arrangements of the added and missing atoms. It then searched for distortions from 222 shaken starts, and PBEsol relaxed its lowest 2 minima and went on from the lowest. The arrangements had two searches, of which the second and longer favoured symmetric ones, and replaced the first only if PBEsol put it 3 meV per formula unit lower. Each functional relaxed the atoms and the lattice itself, and went on downhill wherever a vibration at Γ was unstable, alone or with a strain, whose stiffness was taken from the learned potential. So only distortions with this cell's period were tried. Since the functionals then had different forms of the anatase cell, PBEsol relaxed another functional's form too. That gave no minimum of this phase over 0.5 meV per formula unit below the one that each functional already had, which may be such a form itself. Force constants are by central differences: along all 102 directions in PBEsol, and along the soft and polar ones (29 in r²SCAN+rVV10 and 36 in the LDA) in the others, with PBEsol's between the rest. Optical permittivities and Born charges are by perturbation theory, which VASP doesn't have for meta-GGAs. So each permittivity that is labelled r²SCAN+rVV10 has that functional's structure and forces, but PBEsol's optical part and Born charges on that structure. For fields of 1 MV/cm, the atoms are relaxed at fixed strain under the field's forces on their zero-field Born charges, with the symmetry that the field leaves. Gaps are on a finer mesh through Γ. A hybrid's is for the r²SCAN+rVV10 structure, as PBEsol's gap there plus the hybrid's change from it on a coarse mesh. The dielectric-dependent hybrid is PBE0 with its share of exact exchange set to 1 over PBEsol's mean optical permittivity there.", "definitions": "Permittivities are relative and at fixed strain, for one domain with classical ions at 0 K, and have no part from moving walls, hopping defects or carriers. a, b and c are the conventional axes of the ideal anatase structure, as this cell deforms them. Where it shears them, values along a, b and c are along the three perpendicular directions that lie nearest to them. A mean is a third of the trace. A numerical range is for every force constant being 0.1 eV/Å² stiffer or softer, and a permittivity is given as over a value where a direction that carries a dipole is too flat to resolve. The permittivity between two fields is the change in electric displacement over the change in field, each applied to the relaxed cell. An axis's soft mode is the lowest transverse vibration that gives at least a tenth of the ions' permittivity along it, or else the one that gives most. Where several give about a tenth, a slight change in the forces can change which that is. A negative frequency is an imaginary one. A polar distortion is one that allows a polarisation which the ions on their ideal sites wouldn't, and may be only a dopant's off-centring. Shifts are from the nearest ideal sites, less the anions' mean shift. Their polarisation has no part from the electrons, and includes that of the atoms that move around a dopant or vacancy, which isn't ferroelectricity. Space groups hold within 0.012 Å, and coordinations are Hoppe's effective ones. A cell's framework is the bonds of the cations on Ti's sites, up to 1.3 times each one's mean length. The cell counts as its phase while it keeps most of the ideal framework's bonds, gains few others, and keeps roughly its shape, so it may be tilted, distorted, or rebuilt around a dopant.", "known_errors": ["Against measurements, where the first method is judged by marks that were set beforehand. In these checks alone, a cell with any polar distortion counts as having a 1/ε of 0, since none of the measured crystals is ferroelectric.", "1/ε of rutile, anatase, SnO₂ and GeO₂ at room temperature, in r²SCAN+rVV10, PBEsol and the LDA: 7 values are off by a mean 27%, 31% and 21%, or with signs −23%, −31% and −19% (mark 20%). That misses.", "1/ε of rutile, titanates and BaZrO₃ under 50 K, in r²SCAN+rVV10, PBEsol and the LDA: 6 values are off by a mean 32%, 49% and 31%, or with signs −27%, −49% and −2.7% (mark 20%). That misses.", "1/ε between undoped oxides or their axes, in r²SCAN+rVV10, PBEsol and the LDA: 20 changes are off by 23%, 24% and 26% of their mean size (mark 50%); the sign is right in 20, 20 and 20 of 20 (mark 80%). That passes. Scored again afterwards, with each polar cell's own permittivity: 20 changes are off by 24%, 26% and 26% of their mean size; the sign is right in 20, 19 and 20 of 20.", "1/ε with doping or alloying, in rutile, perovskites and MgO, where Al in rutile has only a sign, in r²SCAN+rVV10, PBEsol and the LDA: 7 changes are off by 132%, 122% and 136% of their mean size (mark 50%); the sign is right in 8, 5 and 7 of 10 (mark 80%). That misses. Scored again afterwards, with each polar cell's own permittivity: 7 changes are off by 62%, 72% and 63% of their mean size; the sign is right in 8, 6 and 7 of 10.", "SrTiO₃'s permittivity between ±1 MV/cm at room temperature, from a fit that is probably extrapolated, and which of two directions in rutile a field lowers more, in r²SCAN+rVV10, PBEsol and the LDA: 1 value is off by 39%, 54% and 17%, or with signs 39%, 54% and 17% (mark 30%); the sign is right in 1, 1 and 1 of 1 (mark 100%). That misses.", "Undoped oxides' soft modes at room temperature, in r²SCAN+rVV10, PBEsol and the LDA: 11 values are off by a mean 17%, 27% and 15%, or with signs −14%, −27% and −9% (mark 15%). That misses.", "Undoped oxides' lattice constants at room temperature, in r²SCAN+rVV10, PBEsol and the LDA: 12 values are off by a mean 0.2%, 0.3% and 1.2%, or with signs −0.2%, −0.3% and −1.2% (mark 0.5%). That passes.", "Undoped oxides' optical permittivity, which for the first method is PBEsol's on its structure, in r²SCAN+rVV10, PBEsol and the LDA: 7 values are off by a mean 15%, 16% and 15%, or with signs 15%, 16% and 15% (mark 10%). That misses.", "Undoped oxides' gaps, mostly optical ones, in HSE06, the dielectric-dependent hybrid, r²SCAN+rVV10, PBEsol and the LDA: 18 values are off by a mean 8%, 6%, 29%, 42% and 40%, or with signs −2.6%, 3.0%, −29%, −42% and −40% (mark 10%); 11 changes are off by 38%, 20%, 38%, 48% and 43% of their mean size (mark 50%); the sign is right in 10, 11, 10, 9 and 10 of 11 (mark 80%). That passes.", "A ferroelectric cell's permittivity is that of one frozen domain. So a dopant or strain that makes it more polar can lower it here, and yet raise it at room temperature, by bringing the Curie point nearer. No such permittivity has a check against measurements.", "A finer k-mesh moved a soft mode's force constant by up to 0.1 eV/Å² in rutile, anatase and SrTiO₃, which is about 3% of a permittivity of 100, and 30% of one of 1,000. Equivalent axes can differ by as much. Four cases were repeated whole on finer meshes, which moved their gaps by under 1%.", "In the first 63 repeats in Quantum ESPRESSO, with other potentials, PBEsol's 1/ε differed by a median 3%. Soft crystals differed more: KTaO₃'s permittivity was about 330 here and 2,500 there, and BaO's 109 and 75.", "A doped cell is one arrangement, and not an average over them. So the arrangement, and the cell's shape, can decide the sign of a change, and of a trend with the share.", "The learned potential slightly favours polar forms. Of the first 135 cells that were searched again from another seed, two ended lower, by 1 and 4 meV per formula unit. "], "doubts": ["Some of these results are doubtful; see the notes after them."], "static_permittivity_along_a_b_c": {"r²SCAN+rVV10": [27.6, 30.0, 22.5], "PBEsol": [28.0, 35.3, 22.9], "LDA": [26.0, 28.0, 21.8]}, "mean_static_permittivity": {"r²SCAN+rVV10": 26.7, "PBEsol": 28.7, "LDA": 25.3}, "principal_static_permittivities": {"r²SCAN+rVV10": [21.5, 27.5, 31.0], "PBEsol": [22.1, 27.9, 36.1], "LDA": [21.1, 25.8, 28.8]}, "optical_permittivity_along_a_b_c": {"PBEsol on the r²SCAN+rVV10 structure": [5.74, 5.63, 5.4], "PBEsol": [5.63, 5.57, 5.33], "LDA": [5.81, 5.7, 5.47]}, "along each form's most polarisable axis (b in r²SCAN+rVV10 and the LDA, by r²SCAN+rVV10's values; b in PBEsol)": {"static_permittivity's_numerical_range": {"r²SCAN+rVV10": [29.2, 31.1], "PBEsol": [33.7, 37.6], "LDA": [27.2, 29.1]}, "permittivity_between_fields_of_±1_MV_per_cm": {"r²SCAN+rVV10": 30.0, "PBEsol": 35.1, "LDA": 28.1}, "polarisation_gained_in_each_field_uC_per_cm2": {"r²SCAN+rVV10": [2.56, 2.57], "PBEsol": [3.01, 3.03], "LDA": [2.39, 2.41]}, "energy_stored_in_each_field_J_per_cm3": {"r²SCAN+rVV10": [1.28, 1.29], "PBEsol": [1.5, 1.52], "LDA": [1.2, 1.21]}}, "soft_mode_along_a_b_c_per_cm": {"r²SCAN+rVV10": [276, 215, 274], "PBEsol": [259, 69, 268], "LDA": [286, 122, 300]}, "its_share_of_the_ions'_permittivity": {"r²SCAN+rVV10": [0.15, 0.09, 0.09], "PBEsol": [0.18, 0.09, 0.13], "LDA": [0.1, 0.06, 0.09]}, "the_cell's_lowest_and_highest_optical_vibration_per_cm": {"PBEsol": [56, 864]}, "gap_eV": {"r²SCAN+rVV10": 3.34, "PBEsol": 2.96, "LDA": 2.92, "HSE06": 4.58, "dielectric-dependent hybrid": 4.64}, "dielectric-dependent_hybrid's_share_of_exact_exchange": 0.179, "space_group": {"r²SCAN+rVV10": "P1, whose arrangement is itself polar", "PBEsol": "P1, whose arrangement is itself polar", "LDA": "P1, whose arrangement is itself polar"}, "a_b_c_A": {"r²SCAN+rVV10": [3.665, 3.539, 11.26], "PBEsol": [3.681, 3.546, 11.276], "LDA": [3.62, 3.501, 11.16]}, "angles_deg": {"r²SCAN+rVV10": [92.7, 95.5, 94.6], "PBEsol": [92.3, 93.4, 94.2], "LDA": [92.8, 95.6, 94.6]}, "volume_per_formula_unit_A3": {"r²SCAN+rVV10": 36.17, "PBEsol": 36.6, "LDA": 35.03}, "mean_polar_shift_of_Ti_along_a_b_c_A": {"r²SCAN+rVV10": [0.032, 0.037, 0.01], "PBEsol": [0.037, 0.033, 0.015], "LDA": [0.026, 0.034, 0.009]}, "polarisation_of_the_ions'_shifts_by_formal_charges_uC_per_cm2": {"r²SCAN+rVV10": 13.3, "PBEsol": 14.0, "LDA": 12.7}, "what_explains_them_in_r²SCAN+rVV10": {"by_element": {"La": {"mean_bond_A": 2.44, "shortest_bond_A": 2.276, "coordination": 6.2, "largest_shift_A": 0.85, "mean_PBEsol_born_charge_along_a_b_c_e": [4.48, 4.79, 4.56]}, "Ti": {"mean_bond_A": 1.909, "shortest_bond_A": 1.738, "coordination": 5.1, "largest_shift_A": 0.95, "mean_PBEsol_born_charge_along_a_b_c_e": [5.54, 5.31, 4.97]}, "O": {"largest_shift_A": 1.41, "mean_PBEsol_born_charge_along_a_b_c_e": [-2.8, -2.73, -2.56]}}, "framework's_bonds": {"ideal": 69, "lost": 3, "new": 4}, "cations_on_the_sites_beside_each_anion_vacancy": ["La Ti Ti"], "valence_edge": {"over_the_mean_potential_at_the_oxygen_cores_eV": 122.18, "elements'_shares": {"O": 0.94, "Ti": 0.05}}, "conduction_edge": {"over_the_mean_potential_at_the_oxygen_cores_eV": 125.52, "elements'_shares": {"Ti": 0.93, "O": 0.06}}}, "changes": {"from": "anatase TiO₂, stress-free", "1000 over the mean static permittivity": {"r²SCAN+rVV10": 16.5, "PBEsol": 15.5, "LDA": 17.2, "methods_agree_on_the_sign": "yes"}, "the permittivity between fields of ±1 MV/cm along the most polarisable axis": {"r²SCAN+rVV10": -27.3, "PBEsol": -27.5, "LDA": -25.0, "methods_agree_on_the_sign": "yes"}, "the gap, in eV": {"r²SCAN+rVV10": 0.79, "PBEsol": 0.82, "LDA": 0.81, "HSE06": 0.89, "dielectric-dependent hybrid": 1.14, "methods_agree_on_the_sign": "yes"}}, "r²SCAN+rVV10_structure": {"cell_A": [[7.314, -0.298, -0.375], [1.353, 5.104, 5.388], [1.792, -5.499, 5.671]], "fractional_positions": {"La": "0.1057 0.3541 0.6166; 0.3072 0.4217 0.0731", "Ti": "0.0123 0.0400 0.0036; 0.9691 0.6951 0.3388; 0.5584 0.2175 0.6375; 0.4032 0.0201 0.3951; 0.5165 0.0033 0.0245; 0.5080 0.6139 0.3752; 0.3355 0.8378 0.7638; 0.9056 0.0897 0.3930; 0.8390 0.4425 0.0487; 0.8442 0.8155 0.7699", "O": "0.1543 0.1391 0.3945; 0.9825 0.5741 0.1251; 0.3255 0.6171 0.8424; 0.3365 0.1067 0.6357; 0.5158 0.2327 0.8675; 0.6381 0.0600 0.4395; 0.4677 0.1649 0.1868; 0.3762 0.7910 0.5293; 0.2729 0.9763 0.9810; 0.4516 0.4167 0.5333; 0.5914 0.5053 0.1536; 0.0684 0.9110 0.7956; 0.4725 0.8385 0.2252; 0.8603 0.5794 0.8245; 0.8262 0.2283 0.5857; 0.0349 0.2754 0.9081; 0.8819 0.2268 0.1936; 0.9267 0.8424 0.5340; 0.7379 0.6096 0.4168; 0.7790 0.9549 0.9831; 0.1870 0.5616 0.3592; 0.5868 0.8879 0.7842; 0.9920 0.9070 0.2192"}}, "notes_on_the_results": {"doubts": ["The anatase cell ends in another form in PBEsol than in r²SCAN+rVV10 and the LDA, so their values are for different structures, in which some distances differ by about 0.6 Å or more, even at one volume.", "From some starts the learned potential relaxed the anatase cell into another structure, which it put about 48 meV per formula unit lower, so that cell is probably only metastable.", "The anatase cell is partly rebuilt, since in r²SCAN+rVV10 and the LDA its framework has 4 bonds that the ideal phase lacks.", "The anatase cell is partly rebuilt, since in PBEsol its framework has 3 bonds that the ideal phase lacks."]}, "run_times": ["a search with the learned potential PET-MAD (35 atoms): 403 s on 16 vCPUs (Intel Xeon).", "a search with the learned potential PET-MAD (35 atoms): 554 s on 32 vCPUs (AMD EPYC).", "PBEsol relaxation in VASP, 5 runs (35 atoms): 534 to 1,232 s each on 32 vCPUs (AMD EPYC, Intel Xeon).", "PBEsol forces on displaced atoms in VASP, 17 runs (35 atoms): 1,263 to 3,343 s each on 32 vCPUs (AMD EPYC, Intel Xeon).", "r²SCAN+rVV10 relaxation in VASP, 3 runs (35 atoms): 1,533 to 3,026 s each on 32 vCPUs (AMD EPYC).", "PBEsol permittivity and Born charges by perturbation theory in VASP, 2 runs (35 atoms): 2,826 to 3,296 s each on 32 vCPUs (AMD EPYC).", "r²SCAN+rVV10 forces on displaced atoms in VASP, 18 runs (35 atoms): 856 to 2,013 s each on 32 vCPUs (AMD EPYC, Intel Xeon).", "LDA relaxation in VASP, 2 runs (35 atoms): 664 to 1,251 s each on 32 vCPUs (AMD EPYC).", "LDA forces on displaced atoms in VASP, 9 runs (35 atoms): 552 to 2,365 s each on 32 vCPUs (AMD EPYC, Intel Xeon).", "r²SCAN+rVV10 relaxation under constant forces in VASP, 2 runs (35 atoms): 1,930 to 2,294 s each on 32 vCPUs (AMD EPYC).", "r²SCAN+rVV10 levels on a fine mesh in VASP (35 atoms): 640 s on 32 vCPUs (AMD EPYC).", "PBEsol relaxation under constant forces in VASP, 2 runs (35 atoms): 786 to 875 s each on 32 vCPUs (AMD EPYC).", "PBEsol levels on a fine mesh in VASP, 2 runs (35 atoms): 384 to 385 s each on 32 vCPUs (AMD EPYC).", "LDA permittivity and Born charges by perturbation theory in VASP (35 atoms): 2,424 s on 32 vCPUs (AMD EPYC).", "LDA relaxation under constant forces in VASP, 2 runs (35 atoms): 397 to 600 s each on 32 vCPUs (AMD EPYC).", "LDA levels on a fine mesh in VASP (35 atoms): 408 s on 32 vCPUs (AMD EPYC).", "HSE06 single point in VASP (35 atoms): 645 s on 32 vCPUs (Intel Xeon).", "dielectric-dependent hybrid single point in VASP (35 atoms): 955 s on 32 vCPUs (AMD EPYC).", "a relaxation with the learned potential PET-MAD (35 atoms): 70 s on 8 vCPUs (AMD EPYC)."]}